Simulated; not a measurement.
{"material": "PtSSe on PtTeS", "family": "stacked monolayers of transition-metal dichalcogenides", "design": {"first": "PtTeS", "second": "PtSSe"}, "what": "The band offsets of one monolayer on another. The barrier for an electron is the second sheet's conduction edge less the first's, and for a hole the first's valence edge less the second's. Where a sheet's two faces are of different elements, the one named last faces the other sheet. A polar sheet's free structure may be given either way up. No sheet's stability was tested. Structures are Cartesian, in Å.", "method": "The programs are VASP 6.6.1 (our patched build r9) and our DFT code, both without spin polarisation. Each free sheet is relaxed in r²SCAN+rVV10 in VASP, within its structure type, after a rough relaxation in PBEsol. Its band edges against the vacuum are from HSE06 in VASP, plus a shift by spin–orbit coupling. Its r²SCAN edges, which are given for comparison, are also VASP's, without the coupling. For PtTeS, the spin–orbit shift is from r²SCAN in VASP. The rise in the vacuum level across PtTeS is from HSE06 in VASP, without the coupling. For PtSSe, the spin–orbit shift is from r²SCAN in VASP. The rise in the vacuum level across PtSSe is from HSE06 in VASP, without the coupling. A slightly strained common cell gives the spacing, the binding and the dipole that joining makes, which is added to the offsets. The stack is relaxed in r²SCAN+rVV10 in VASP, with no dipole correction, and then in our DFT code, with a dipole correction, to forces of 0.03 eV/Å. Its binding and dipole are from single points in r²SCAN+rVV10 in our DFT code, with a dipole correction and without spin–orbit coupling. The common cell stands for a twisted or incommensurate stack, on which the spacing and binding depend. The sheets' mixing of states and screening of each other are left out, as are excitons, and an alloy is one ordered cell. The check against measurements used only VASP, with spin–orbit shifts from r²SCAN, so the steps in our DFT code are untested against measurement.", "check_against_measurements": {"summary": "Five measured barriers for electrons, all between dichalcogenides of Mo, W or Pt, were missed by 0.07 eV on average, and the difference between two that share a sheet by 0.13 eV, against 0.29 for predicting no change. Three are differences of excitons' energies that neglect their binding, so are probably too small (Baranowski 2017, Catanzaro 2023, Zhao 2024), one is converted from a valence offset (Li 2021, with Goryca 2019's gaps), and the only one from tunnelling spectra was missed by 0.26 eV (Zhang 2025). No polar sheet, no sheet of Zr, Hf or Pd, and no gap or binding energy was checked.", "properties": {"barrier for electrons": {"bar": "missed, with only five measured junctions and four independent changes, where it asks for six of each (their error in a change was 0.13 eV, against 0.29 for predicting none)", "least_change_taken_as_resolved": "0.3 eV"}}, "failed": {"barrier for holes": "an error in a change of 1.12 eV, against a bar of 0.35 and 1.07 for predicting no change, mostly through three doubtful measurements among nine"}}, "caution": "Some of these results are doubtful; see the notes after them.", "first": {"name": "PtTeS", "formula": "PtTeS", "structure_type": "octahedra, like CdI₂", "edges_against_the_facing_vacuum_eV": {"r2SCAN": {"valence": -6.576, "conduction": -5.498}, "HSE06": {"valence": -6.78, "conduction": -5.339}, "HSE06_with_spin_orbit_shift": {"valence": -6.597, "conduction": -5.367}}, "edges_in_this_cell's_zone": ["Γ", "K"], "gap_eV": 1.23, "least_direct_gap_eV": 1.786, "vacuum_rise_from_far_to_facing_side_eV": 1.621, "before_relaxing": {"symbols": ["S", "Pt", "Te"], "cell": [[3.4463, 0.0, 0.0], [-1.72315, 2.984583, 0.0], [0.0, 0.0, 17.243592]], "positions": [[-0.0, 1.989722, 7.0], [0.0, 0.0, 8.359818], [1.72315, 0.994861, 10.243592]]}, "relaxed": {"symbols": ["S", "Pt", "Te"], "cell": [[3.755893, 0.0, 0.0], [-1.877947, 3.252699, 0.0], [0.0, 0.0, 16.6527]], "positions": [[-0.0, 2.168466, 7.0], [-0.0, 0.0, 8.208981], [1.877947, 1.084233, 9.6527]]}}, "second": {"name": "PtSSe", "formula": "PtSeS", "structure_type": "octahedra, like CdI₂", "edges_against_the_facing_vacuum_eV": {"r2SCAN": {"valence": -5.9, "conduction": -4.115}, "HSE06": {"valence": -6.179, "conduction": -3.911}, "HSE06_with_spin_orbit_shift": {"valence": -6.042, "conduction": -3.931}}, "edges_in_this_cell's_zone": ["Γ", "0.45 Å⁻¹ from Γ"], "gap_eV": 2.111, "least_direct_gap_eV": 2.29, "vacuum_rise_from_far_to_facing_side_eV": -0.744, "before_relaxing": {"symbols": ["S", "Pt", "Se"], "cell": [[3.4463, 0.0, 0.0], [-1.72315, 2.984583, 0.0], [0.0, 0.0, 16.970596]], "positions": [[-0.0, 1.989722, 7.0], [0.0, 0.0, 8.359818], [1.72315, 0.994861, 9.970596]]}, "relaxed": {"symbols": ["S", "Pt", "Se"], "cell": [[3.606292, 0.0, 0.0], [-1.803146, 3.12314, 0.0], [0.0, 0.0, 16.576884]], "positions": [[-0.0, 2.082093, 7.0], [-0.0, 0.0, 8.224162], [1.803146, 1.041047, 9.576884]]}}, "alignment": "type II, with electrons in PtTeS and holes in PtSSe, 1.00 eV apart", "barriers_from_first_into_second_eV": {"electron": 1.115, "hole": -0.234}, "stack": {"principal_strains": [[-0.0003, -0.0003], [0.0003, 0.0003]], "spacing_A": 3.218, "rigid_binding_meV_per_A2": 15.99, "rise_of_second_sheet_by_the_dipole_eV": -0.321, "before_relaxing": {"symbols": ["S", "Pt", "Te", "S", "Pt", "Te", "S", "Pt", "Te", "S", "Pt", "Te", "S", "Pt", "Te", "S", "Pt", "Te", "S", "Pt", "Te", "S", "Pt", "Te", "S", "Pt", "Te", "S", "Pt", "Te", "S", "Pt", "Te", "S", "Pt", "Te", "S", "Pt", "Se", "S", "Pt", "Se", "S", "Pt", "Se", "S", "Pt", "Se", "S", "Pt", "Se", "S", "Pt", "Se", "S", "Pt", "Se", "S", "Pt", "Se", "S", "Pt", "Se", "S", "Pt", "Se", "S", "Pt", "Se", "S", "Pt", "Se", "S", "Pt", "Se"], "cell": [[13.006733, 0.0, 0.0], [-6.503367, 11.264161, 0.0], [0.0, 0.0, 22.568584]], "positions": [[-1.083894, 9.386801, 9.6527], [-3.251683, 9.386801, 8.443719], [-2.167789, 7.50944, 7.0], [-1.083894, 5.63208, 9.6527], [-3.251683, 5.632081, 8.443719], [-2.167789, 3.75472, 7.0], [2.167789, 7.50944, 9.6527], [-0.0, 7.509441, 8.443719], [1.083894, 5.63208, 7.0], [5.419472, 9.386801, 9.6527], [3.251683, 9.386801, 8.443719], [4.335578, 7.50944, 7.0], [2.167789, 3.75472, 9.6527], [-0.0, 3.75472, 8.443719], [1.083894, 1.87736, 7.0], [5.419472, 5.63208, 9.6527], [3.251683, 5.632081, 8.443719], [4.335578, 3.75472, 7.0], [-4.335578, 7.50944, 9.6527], [6.503367, 7.509441, 8.443719], [7.587261, 5.63208, 7.0], [2.167789, -0.0, 9.6527], [0.0, 0.0, 8.443719], [-5.419472, 9.3868, 7.0], [5.419472, 1.87736, 9.6527], [3.251683, 1.87736, 8.443719], [4.335578, -1e-06, 7.0], [8.671156, 3.75472, 9.6527], [6.503367, 3.75472, 8.443719], [7.587261, 1.87736, 7.0], [8.671156, -0.0, 9.6527], [6.503367, 0.0, 8.443719], [1.083894, 9.3868, 7.0], [-1.083894, 1.87736, 9.6527], [9.75505, 1.87736, 8.443719], [10.838945, -1e-06, 7.0], [9.314662, 1.325299, 15.568584], [10.815439, 2.769422, 14.344422], [8.814402, 3.347071, 12.9917], [6.813367, 3.924721, 15.568584], [8.314144, 5.368844, 14.344422], [6.313108, 5.946493, 12.9917], [5.812849, 0.458825, 15.568584], [7.313626, 1.902948, 14.344422], [5.31259, 2.480597, 12.9917], [4.312072, 6.524142, 15.568584], [5.812849, 7.968265, 14.344422], [3.811813, 8.545915, 12.9917], [3.311554, 3.058247, 15.568584], [4.812331, 4.50237, 14.344422], [2.811295, 5.080019, 12.9917], [-4.192331, 10.856512, 15.568584], [3.811813, 1.036474, 14.344422], [1.810777, 1.614123, 12.9917], [1.810777, 9.123564, 15.568584], [3.311554, 10.567687, 14.344422], [1.310518, 11.145336, 12.9917], [0.810259, 5.657669, 15.568584], [2.311036, 7.101792, 14.344422], [0.31, 7.679441, 12.9917], [-0.190259, 2.191773, 15.568584], [1.310518, 3.635896, 14.344422], [-0.690518, 4.213545, 12.9917], [5.31259, 9.990038, 15.568584], [0.31, 0.17, 14.344422], [11.315697, 0.747649, 12.9917], [-1.691036, 8.25709, 15.568584], [-0.190259, 9.701213, 14.344422], [-2.191295, 10.278862, 12.9917], [10.31518, 4.791195, 15.568584], [-1.190777, 6.235318, 14.344422], [-3.191813, 6.812967, 12.9917], [7.813885, 7.390616, 15.568584], [-3.692072, 8.834739, 14.344422], [7.313625, 9.412388, 12.9917]]}, "relaxed": {"symbols": ["S", "Pt", "Te", "S", "Pt", "Te", "S", "Pt", "Te", "S", "Pt", "Te", "S", "Pt", "Te", "S", "Pt", "Te", "S", "Pt", "Te", "S", "Pt", "Te", "S", "Pt", "Te", "S", "Pt", "Te", "S", "Pt", "Te", "S", "Pt", "Te", "S", "Pt", "Se", "S", "Pt", "Se", "S", "Pt", "Se", "S", "Pt", "Se", "S", "Pt", "Se", "S", "Pt", "Se", "S", "Pt", "Se", "S", "Pt", "Se", "S", "Pt", "Se", "S", "Pt", "Se", "S", "Pt", "Se", "S", "Pt", "Se", "S", "Pt", "Se"], "cell": [[13.006733, 0.0, 0.0], [-6.503367, 11.264161, 0.0], [0.0, 0.0, 22.557713]], "positions": [[-1.065297, 9.382029, 9.713903], [-3.259289, 9.389746, 8.537722], [-2.181391, 7.531276, 7.055363], [-1.098173, 5.654157, 9.703461], [-3.267418, 5.647733, 8.495227], [10.829567, 3.77438, 7.045653], [2.155205, 7.502884, 9.707083], [-0.00594, 7.514436, 8.491403], [1.066312, 5.634051, 7.032496], [5.397667, 9.38818, 9.749508], [3.247547, 9.387678, 8.510661], [4.327203, 7.509686, 7.060045], [2.148716, 3.757738, 9.71279], [-0.014723, 3.766386, 8.50389], [1.065758, 1.871364, 7.082504], [5.381126, 5.613349, 9.700294], [3.231703, 5.628168, 8.491687], [4.306315, 3.742775, 7.044938], [8.650775, 7.507707, 9.73274], [6.483949, 7.511646, 8.53015], [7.564706, 5.652182, 7.055073], [2.168621, -0.000399, 9.756072], [-0.00975, 0.006344, 8.553255], [-5.432729, 9.396325, 7.106169], [5.423334, 1.864165, 9.687657], [3.238651, 1.87276, 8.518075], [-2.18311, 11.256146, 7.071381], [8.64939, 3.773927, 9.678083], [6.485731, 3.754939, 8.479295], [7.58445, 1.87782, 7.037996], [8.677166, 0.011154, 9.694949], [6.504354, -0.002563, 8.489003], [1.09172, 9.383662, 7.039719], [-1.098005, 1.913418, 9.726569], [9.749136, 1.890477, 8.494043], [4.345137, 11.266669, 7.077484], [9.333632, 1.307526, 15.524256], [10.833716, 2.753913, 14.291541], [8.823122, 3.326612, 12.979449], [6.825423, 3.934157, 15.538047], [8.333294, 5.363174, 14.300848], [6.343908, 5.936526, 12.945915], [5.798367, 0.444343, 15.520912], [7.318587, 1.897999, 14.324476], [5.331933, 2.49885, 12.970471], [4.323945, 6.549768, 15.504088], [5.825473, 7.972976, 14.255071], [3.80956, 8.543106, 12.915227], [3.319192, 3.060909, 15.507674], [4.82733, 4.513252, 14.302273], [2.835593, 5.090434, 12.933796], [-4.192796, 10.846538, 15.468338], [3.816344, 1.037303, 14.273789], [1.826876, 1.627915, 12.904473], [1.808571, 9.118054, 15.507424], [3.314035, 10.561306, 14.27697], [1.294877, 11.148863, 12.959979], [0.827945, 5.652885, 15.505804], [2.318841, 7.104939, 14.277301], [0.313396, 7.674551, 12.926501], [-0.159017, 2.172985, 15.487331], [1.328735, 3.634334, 14.271018], [-0.678024, 4.198003, 12.930513], [5.329568, 9.991826, 15.473231], [0.322268, 0.164195, 14.236643], [11.305074, 0.736422, 12.918669], [-1.697101, 8.243019, 15.495837], [-0.194966, 9.693799, 14.284905], [-2.182152, 10.286603, 12.917167], [-2.662786, 4.778001, 15.518489], [-1.1762, 6.222684, 14.280131], [-3.168732, 6.786111, 12.927824], [7.824881, 7.402536, 15.487848], [-3.684323, 8.827785, 14.248073], [7.327673, 9.403198, 12.884033]]}}, "notes_on_the_results": {"warnings": ["One barrier is too near zero for this method to settle the type of alignment."]}, "run_times": ["relaxation in r²SCAN+rVV10, in our DFT code (75 atoms): 138 s on 16 vCPUs (AMD EPYC).", "single point in r²SCAN+rVV10, in our DFT code (75 atoms): 63 s on 16 vCPUs (AMD EPYC).", "single point in r²SCAN+rVV10, in our DFT code, 2 runs (36 to 39 atoms): 40 to 45 s each on 8 vCPUs (AMD EPYC)."]}